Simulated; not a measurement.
{"formula": "CeCu3Cr4O12", "space_group": "Im-3", "property": "a calculation that gave no result", "of": {"calculation": "a metal's optical spectrum", "settings": {"wavelength": 633, "thickness": 10, "windows": true}}, "method": {"name": "a metal's optical spectrum, for the crystal as relaxed in r²SCAN+U (U = 1 eV on Ce and 1 eV on Cr)", "program": "dft"}, "notes": ["The remaining notes are on the crystal's structure and ground state.", "r²SCAN binds monovalent Cu in oxides too weakly against divalent Cu and the metal, by about 0.1 eV for each Cu atom in our test against measurement. So it makes Cu₂O unstable against CuO and Cu, though the real one is stable.", "r²SCAN+U can choose the wrong magnetic order, or give one to a crystal that really has none."], "caution": "The crystal's structure or ground state is in some doubt; see the notes after the results.", "structure": {"cell": {"a": 7.302}, "sites": [["Ce", "2a", 0, 0, 0], ["Cu", "6b", 0, 0.5, 0.5], ["Cr", "8c", 0.25, 0.25, 0.25], ["O", "24g", 0, 0.1713, 0.3033]], "relaxed_in": "r²SCAN+U (U = 1 eV on Ce and 1 eV on Cr)", "starting_structure": "a calculated one from the Open Quantum Materials Database"}, "ground_state": {"method": "r²SCAN+U", "program": "dft", "energy_above_hull_meV_per_atom": 1, "magnetic_order": "ferrimagnetic", "kind_of_order_is_decided_in_this_method": false}, "notes_on_the_results": {"notes": ["It was stopped before it finished.", "The remaining notes are on the crystal's structure and ground state.", "The magnetic order is undecided, since the lowest states are too close to rank with confidence.", "In its magnetic order, a distortion strains the crystal by up to 0.5% and shifts atoms by up to 0.03 Å, which is averaged out in the structure that is given.", "The crystal comes out as a metal with its U, which suits insulators: a U favours moments, and an order of charges or orbitals that would open a gap can be missed."]}, "run_times": {"this_calculation": ["r²SCAN+U single point with independent-particle optics, unfinished (20 atoms, 8×8×8 k-mesh, 99 empty bands, spin-polarised): 5.0 h on 16 vCPUs (AMD EPYC)."]}}